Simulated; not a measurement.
{"property": "hyperfine couplings of a paramagnetic defect, as ESR and ENDOR would see them", "host": "α-Al₂O₃", "formula": "Al2O3", "defect": "Ge on a site of Al next to Zr on a site of Al", "symbol": "Ge_Al–Zr_Al", "charge": 1, "spin_S": "1/2", "method": "Every coupling is calculated by DFT, and not measured, in the plane-wave PAW program VASP 6.6.1 (a patched build), with the tensors as in Szász, Hornos, Marsman and Gali (Phys. Rev. B 88, 075202). Each is under its method's name: the screened hybrid HSE06; DD-PBE0, an unscreened hybrid with a share of 1/ε∞ = 0.322 of exact exchange (with ε∞ from r²SCAN in our DFT code); the meta-GGA r²SCAN; or the GGA PBEsol. With less exact exchange a trapped carrier tends to spread further. The cell has 190 sites, on r²SCAN's lattice from our DFT code, with the Γ point alone, a cutoff of 400 eV and the PAW files Al_GW, Ge_d_GW, O and Zr_sv_GW. The starting structure and the spin came from an earlier search over sites, shapes and spins, in r²SCAN and HSE06 in our DFT code. HSE06 relaxed it at that spin, aiming at forces under 0.05 eV/Å. Each method was then made self-consistent at that one structure and spin, from HSE06's orbitals. The contact term includes VASP's perturbative term for the core's polarisation at O, which VASP finds with a GGA's potential in every method. It leaves out the frozen core's polarisation at Al, Ge and Zr. The calculation is scalar-relativistic, with no spin–orbit coupling, and so has no g shift and no orbital term. It has no vibrations either. Nuclear spins, moments and abundances are from EasySpin's table, after Stone (IAEA INDC(NDS)-0658 and 0650).", "lab_check": "For nuclei other than transition-metal guests' own, the method passed its check against 73 measured couplings of 45 centres: HSE06's median error in a coupling's size was 7%, with 65 within 30%. DD-PBE0's was 7%, r²SCAN's 10% and PBEsol's 19%. HSE06's median error in 16 measured quadrupole couplings' sizes was 8%, and 58 of 71 centres had the point group of their source's model. Signs weren't checked, and many of the measured values were read from abstracts or from others' tables. Another 8 measured centres have no finished calculation.", "known_error": "In tests in HSE06 on a few centres, the largest coupling of the atom with the most spin changed by up to 7% in a cell twice as large (5 centres, in SiC, AlN, Si₃N₄ and HfO₂), by up to 3% with a higher cutoff and finer grids (9 centres), and by under 1% when relaxed further (10). In the first two of those tests, weaker couplings changed by up to 11% and 6%. All of those were at the Γ point. For five more centres in smaller cells of InGaZnO₄, In₂O₃ and ZnO, three of them at a mean-value point, the higher cutoff and finer grids changed none by over 4%. In narrower gaps the spin reaches further, and the errors are larger: for Se⁺ in Si, in PBEsol, 512 sites on a mesh changed the nearest Si's coupling by about 20%, and a weaker one by over a factor of two. Each PAW file was tested on a few small radicals or free ions, against all-electron X2C in PySCF in the same functional, with the coupling's operator by our own code. Each isotope below has VASP's error in a for the worst test with s-like spin, and for the worst with pure p or d spin, whose a comes from polarisation alone, where there was such a test. Those errors are percentages of the all-electron HSE06 value, and a positive one lies on the side away from zero. With p or d spin, much of r²SCAN's and PBEsol's difference from HSE06 in a is this error in the core's treatment, so b and the atoms' spins compare the functionals more fairly. The field gradients weren't tested in that way. Quadrupole couplings of B, Zn, Ga, Ge and In may be somewhat off. Searching 61 defects again, with three times the random moves, found a lower state at 7 of their 183 stable charges (4%).", "definitions": "Couplings are for H = S·A·I, with the state's whole spin S, and include the sign of the isotope's magnetic moment. The isotropic part a is the contact term. The axial part b is half of the dipolar principal value of largest size, so an axial tensor has a + 2b along its axis and a − b across it. At g = 2, 28.0 MHz splits a line by 1 mT. Vzz is the electric field gradient's principal value of largest size, and η is |Vxx − Vyy|/|Vzz|. In the methods other than HSE06, b and Vzz are from the principal values whose axes lie nearest to HSE06's. An atom's spin is the net spin, in electrons, of all the space that is nearer to it than to any other atom, so a vacancy's is shared among its neighbours. The parts by angular momentum are those within its PAW sphere, which misses much of a diffuse orbital and can take in some of a neighbour's. Places are in Å from the defect's middle. They and the axes are in the Cartesian frame of the primitive cell below. A small v is a vacancy.", "notes": ["In the search this charge was never the lowest, at any Fermi level in the gap, so it would be seen only out of equilibrium, as after light or irradiation.", "The quadrupole coupling of Al may be somewhat too small, through its PAW file.", "A small a of Zr is rough, and wasn't used in finding the point group. The couplings were calculated with VASP's fine grid doubled. "], "structure_in_HSE06": {"in_words": "One Ge lies on a 6-fold site of Al, with 6 O at 1.82 to 2.34 Å. One Zr lies on a 6-fold site of Al, with 6 O at 2.04 to 2.08 Å. Those two atoms are 2.74 Å apart.", "atoms_as_element_x_y_z_spin": ["Ge 0.00 0.00 1.37 0.38", "Zr 0.00 0.00 -1.37 0.05", "O -0.94 -1.41 2.04 0.05", "O -0.75 1.52 2.04 0.05", "O 1.69 -0.11 2.04 0.05", "O 1.78 0.12 -2.37 0.00", "O -0.78 -1.60 -2.37 0.00", "O -0.99 1.48 -2.37 0.00", "O 0.87 1.49 -0.21 0.12", "O 0.85 -1.50 -0.21 0.12", "O -1.72 0.01 -0.21 0.12"]}, "spin_on_all_atoms_by_element": {"HSE06": {"Al": 0.02, "Ge": 0.38, "O": 0.55, "Zr": 0.06}, "DD-PBE0": {"Al": 0.01, "Ge": 0.39, "O": 0.55, "Zr": 0.05}, "r²SCAN": {"Al": 0.02, "Ge": 0.37, "O": 0.56, "Zr": 0.06}, "PBEsol": {"Al": 0.02, "Ge": 0.34, "O": 0.58, "Zr": 0.06}}, "isotopes": {"⁷³Ge": {"I": "9/2", "γ/2π_MHz/T": -1.49, "Q_barn": -0.19, "natural_abundance_percent": 7.73, "tests_on_radicals": {"with s-like spin": {"all_electron_a_in_HSE06_MHz": -209, "VASP's_error_percent": {"HSE06": -3, "r²SCAN": -4, "PBEsol": 0}}, "with pure p spin": {"all_electron_a_in_HSE06_MHz": -60.2, "VASP's_error_percent": {"HSE06": -12, "r²SCAN": -18, "PBEsol": 1}}, "VASP's_error_in_b_in_HSE06_percent": -1}}, "⁹¹Zr": {"I": "5/2", "γ/2π_MHz/T": -3.975, "Q_barn": -0.176, "natural_abundance_percent": 11.22, "tests_on_radicals": {"with pure d spin": {"all_electron_a_in_HSE06_MHz": 241, "VASP's_error_percent": {"HSE06": 16, "r²SCAN": 58}}, "with s-like spin": {"all_electron_a_in_HSE06_MHz": -255, "VASP's_error_percent": {"HSE06": -12, "r²SCAN": -9, "PBEsol": -10}}, "VASP's_error_in_b_in_HSE06_percent": 0}}, "¹⁷O": {"I": "5/2", "γ/2π_MHz/T": -5.774, "Q_barn": -0.0256, "natural_abundance_percent": 0.038, "tests_on_radicals": {"with s-like spin": {"all_electron_a_in_HSE06_MHz": -275, "VASP's_error_percent": {"HSE06": 3, "r²SCAN": 15, "PBEsol": 6}}, "with pure p spin": {"all_electron_a_in_HSE06_MHz": -58.8, "VASP's_error_percent": {"HSE06": 5, "r²SCAN": 69, "PBEsol": 19}}, "VASP's_error_in_b_in_HSE06_percent": 2}}, "²⁷Al": {"I": "5/2", "γ/2π_MHz/T": 11.103, "Q_barn": 0.1466, "natural_abundance_percent": 100.0, "tests_on_radicals": {"with s-like spin": {"all_electron_a_in_HSE06_MHz": 640, "VASP's_error_percent": {"HSE06": -1, "r²SCAN": -5, "PBEsol": 0}}, "with pure p spin": {"all_electron_a_in_HSE06_MHz": -118, "VASP's_error_percent": {"HSE06": 4, "r²SCAN": 11, "PBEsol": -4}}, "VASP's_error_in_b_in_HSE06_percent": 0}}}, "about_the_shells": "No symmetry was imposed on the runs. The approximate point group has those of the crystal's operations that keep the nearby atoms within 0.07 Å (0.2 Å in a flexible network, if its bonds match), and the main spins and their couplings within 15%, in HSE06 or on a mesh if one was run. Spins and tensors are averaged over it, since the supercell and its k-point often have less symmetry than the defect. Where they split like nuclei by more than that, the group found is too low. A shell is the nuclei of one element that lie about as far from the defect's middle and whose principal values match within about 5% of the largest, by symmetry or by chance. Its values are their mean, and its place, neighbours and axis are those of one of them. Only the defect's own atoms, those with the most spin and the most strongly coupled are given, and none that lies nearly as close to the defect's image in the next cell. The values are for one frozen structure, whose spin can be gathered on fewer atoms than ESR finds. A real centre that hops or tunnels between like distortions shows their average, and one on another of the host's sites may differ.", "approximate_point_group": "C3", "shells": [{"nucleus": "⁷³Ge", "count": 1, "role": "the defect's own and the one with the most spin in HSE06", "place_Å": "0.00 0.00 1.37", "neighbours": "3 O at 1.82 Å", "spin_on_each_atom": {"HSE06": 0.378, "DD-PBE0": 0.386, "r²SCAN": 0.373, "PBEsol": 0.34}, "spin_in_its_sphere_in_HSE06": {"s": 0.259, "p": 0.11, "d": 0.005}, "isotropic_a_MHz": {"HSE06": -972, "DD-PBE0": -987, "r²SCAN": -959, "PBEsol": -917}, "axial_b_MHz": {"HSE06": -13.5, "DD-PBE0": -14.3, "r²SCAN": -13.0, "PBEsol": -10.4}, "principal_values_in_HSE06_MHz": [-999, -959, -959], "axis_of_b_in_HSE06": "0.00 0.00 1.00", "quadrupole_coupling_eQVzz/h_MHz": {"HSE06": 18.7, "DD-PBE0": 20.8, "r²SCAN": 19.7, "PBEsol": 11.1}, "η_in_HSE06": 0.0}, {"nucleus": "⁹¹Zr", "count": 1, "role": "the defect's own", "place_Å": "0.00 0.00 -1.37", "from_the_nearest_atom_with_the_most_spin_Å": 2.74, "neighbours": "6 O at 2.04 to 2.08 Å", "spin_on_each_atom": {"HSE06": 0.055, "DD-PBE0": 0.053, "r²SCAN": 0.055, "PBEsol": 0.059}, "spin_in_its_sphere_in_HSE06": {"s": 0.002, "p": -0.001, "d": 0.035, "f": 0.001}, "isotropic_a_MHz": {"HSE06": 12.7, "DD-PBE0": 13.5, "r²SCAN": 13.0}, "axial_b_MHz": {"HSE06": -1.75, "DD-PBE0": -1.66, "r²SCAN": -1.88, "PBEsol": -2.14}, "principal_values_in_HSE06_MHz": [14.5, 14.5, 9.21], "axis_of_b_in_HSE06": "0.00 0.00 1.00", "quadrupole_coupling_eQVzz/h_MHz": {"HSE06": -23.0, "DD-PBE0": -23.2, "r²SCAN": -22.6, "PBEsol": -21.7}, "η_in_HSE06": 0.0}, {"nucleus": "¹⁷O", "count": 3, "place_Å": "-1.72 0.01 -0.21", "from_the_nearest_atom_with_the_most_spin_Å": 2.34, "neighbours": "2 Al at 1.82 to 1.83 Å and 1 Zr at 2.08 Å", "spin_on_each_atom": {"HSE06": 0.121, "DD-PBE0": 0.121, "r²SCAN": 0.121, "PBEsol": 0.121}, "spin_in_its_sphere_in_HSE06": {"s": 0.009, "p": 0.093}, "isotropic_a_MHz": {"HSE06": -72.9, "DD-PBE0": -76.7, "r²SCAN": -77.9, "PBEsol": -59.8}, "core's_part_of_a_in_HSE06_MHz": 15.5, "axial_b_MHz": {"HSE06": -19.6, "DD-PBE0": -19.7, "r²SCAN": -19.9, "PBEsol": -18.9}, "principal_values_in_HSE06_MHz": [-112, -53.5, -53.2], "axis_of_b_in_HSE06": "0.77 0.10 0.63", "quadrupole_coupling_eQVzz/h_MHz": {"HSE06": -2.55, "DD-PBE0": -2.58, "r²SCAN": -2.43, "PBEsol": -2.33}, "η_in_HSE06": 0.91}, {"nucleus": "¹⁷O", "count": 3, "place_Å": "-0.75 1.52 2.04", "from_the_nearest_atom_with_the_most_spin_Å": 1.82, "neighbours": "1 Ge at 1.82 Å and 3 Al at 1.88 to 2.06 Å", "spin_on_each_atom": {"HSE06": 0.051, "DD-PBE0": 0.051, "r²SCAN": 0.051, "PBEsol": 0.054}, "spin_in_its_sphere_in_HSE06": {"s": 0.006, "p": 0.041}, "isotropic_a_MHz": {"HSE06": -51.5, "DD-PBE0": -51.7, "r²SCAN": -52.7, "PBEsol": -52.6}, "core's_part_of_a_in_HSE06_MHz": 6.42, "axial_b_MHz": {"HSE06": -9.1, "DD-PBE0": -9.14, "r²SCAN": -9.09, "PBEsol": -8.98}, "principal_values_in_HSE06_MHz": [-69.7, -42.5, -42.4], "axis_of_b_in_HSE06": "-0.36 0.79 0.50", "quadrupole_coupling_eQVzz/h_MHz": {"HSE06": -4.05, "DD-PBE0": -4.08, "r²SCAN": -3.95, "PBEsol": -3.82}, "η_in_HSE06": 0.74}, {"nucleus": "²⁷Al", "count": 3, "place_Å": "-2.51 1.44 -1.03", "from_the_nearest_atom_with_the_most_spin_Å": 3.76, "neighbours": "6 O at 1.82 to 2.03 Å", "spin_on_each_atom": {"HSE06": 0.003, "DD-PBE0": 0.003, "r²SCAN": 0.003, "PBEsol": 0.003}, "spin_in_its_sphere_in_HSE06": {"s": 0.001, "p": 0.001, "d": 0.001}, "isotropic_a_MHz": {"HSE06": 8.05, "DD-PBE0": 7.5, "r²SCAN": 8.14, "PBEsol": 10.1}, "axial_b_MHz": {"HSE06": 0.93, "DD-PBE0": 0.92, "r²SCAN": 0.93, "PBEsol": 0.94}, "principal_values_in_HSE06_MHz": [9.9, 7.33, 6.91], "axis_of_b_in_HSE06": "-0.38 0.87 -0.30", "quadrupole_coupling_eQVzz/h_MHz": {"HSE06": 3.77, "DD-PBE0": 3.82, "r²SCAN": 3.6, "PBEsol": 3.58}, "η_in_HSE06": 0.88}, {"nucleus": "²⁷Al", "count": 3, "place_Å": "0.00 2.77 3.35", "from_the_nearest_atom_with_the_most_spin_Å": 3.41, "neighbours": "6 O at 1.83 to 1.98 Å", "spin_on_each_atom": {"HSE06": 0.002, "DD-PBE0": 0.002, "r²SCAN": 0.002, "PBEsol": 0.002}, "spin_in_its_sphere_in_HSE06": {"p": 0.001}, "isotropic_a_MHz": {"HSE06": 4.24, "DD-PBE0": 3.96, "r²SCAN": 4.23, "PBEsol": 5.52}, "axial_b_MHz": {"HSE06": 0.62, "DD-PBE0": 0.61, "r²SCAN": 0.6, "PBEsol": 0.64}, "principal_values_in_HSE06_MHz": [5.47, 3.69, 3.54], "axis_of_b_in_HSE06": "0.35 0.64 0.69", "quadrupole_coupling_eQVzz/h_MHz": {"HSE06": 2.88, "DD-PBE0": 2.92, "r²SCAN": 2.74, "PBEsol": 2.74}, "η_in_HSE06": 0.44}, {"nucleus": "¹⁷O", "count": 3, "place_Å": "-3.15 0.13 -2.37", "from_the_nearest_atom_with_the_most_spin_Å": 4.89, "neighbours": "4 Al at 1.86 to 1.98 Å", "spin_on_each_atom": {"HSE06": 0.005, "DD-PBE0": 0.004, "r²SCAN": 0.005, "PBEsol": 0.006}, "spin_in_its_sphere_in_HSE06": {"p": 0.004}, "isotropic_a_MHz": {"HSE06": -3.44, "DD-PBE0": -3.31, "r²SCAN": -4.04, "PBEsol": -4.15}, "core's_part_of_a_in_HSE06_MHz": 0.57, "axial_b_MHz": {"HSE06": -0.87, "DD-PBE0": -0.83, "r²SCAN": -0.98, "PBEsol": -1.07}, "principal_values_in_HSE06_MHz": [-5.17, -2.59, -2.55], "axis_of_b_in_HSE06": "0.54 -0.04 0.84", "quadrupole_coupling_eQVzz/h_MHz": {"HSE06": 2.9, "DD-PBE0": 2.91, "r²SCAN": 2.79, "PBEsol": 2.71}, "η_in_HSE06": 0.41}, {"nucleus": "²⁷Al", "count": 3, "place_Å": "0.02 2.84 0.67", "from_the_nearest_atom_with_the_most_spin_Å": 2.92, "neighbours": "6 O at 1.82 to 2.06 Å", "spin_on_each_atom": {"HSE06": -0.001, "DD-PBE0": -0.001, "r²SCAN": -0.001, "PBEsol": 0.0}, "spin_in_its_sphere_in_HSE06": {"p": -0.001}, "isotropic_a_MHz": {"HSE06": -4.16, "DD-PBE0": -4.29, "r²SCAN": -4.21, "PBEsol": -3.99}, "axial_b_MHz": {"HSE06": 0.49, "DD-PBE0": 0.49, "r²SCAN": 0.48, "PBEsol": 0.46}, "principal_values_in_HSE06_MHz": [-4.88, -4.42, -3.19], "axis_of_b_in_HSE06": "-0.05 1.00 0.02", "quadrupole_coupling_eQVzz/h_MHz": {"HSE06": -3.84, "DD-PBE0": -3.88, "r²SCAN": -3.68, "PBEsol": -3.68}, "η_in_HSE06": 0.88}], "agreement_between_methods": {"about": "Each is against HSE06. The overlap is 1 − Σ|s − s′|/Σ(|s| + |s′|) over all atoms, and is 1 where their spins are the same. The counts and the mean are over the shells above that have a principal value of 5 MHz or more in HSE06, and the mean is of the changes' sizes, in the principal value whose axis lies nearest to that of HSE06's largest.", "DD-PBE0": {"overlap_of_the_atoms'_spins": 0.99, "shells_with_the_same_sign_of_a": "7 of 7", "same_strongest_shell": true, "mean_change_in_the_largest_principal_value_percent": 4}, "r²SCAN": {"overlap_of_the_atoms'_spins": 0.99, "shells_with_the_same_sign_of_a": "7 of 7", "same_strongest_shell": true, "mean_change_in_the_largest_principal_value_percent": 4}, "PBEsol": {"overlap_of_the_atoms'_spins": 0.96, "shells_with_the_same_sign_of_a": "7 of 7", "same_strongest_shell": true, "mean_change_in_the_largest_principal_value_percent": 14}}, "host_crystal": {"space_group": "R-3c", "primitive_cell_Å": ["-4.7596 0.0000 0.0000", "2.3798 -4.1219 0.0000", "-2.3798 1.3740 4.3321"], "supercell_matrix": [[-2, -3, -1], [0, 2, -1], [3, 0, -1]], "nearest_image_Å": 12.7}, "run_times": ["a rough start in PBEsol or PBEsol+U, an HSE06 relaxation, and the couplings in HSE06 and then in the three other methods, in VASP (190 atoms): 5,686 s on 16 vCPUs (AMD EPYC)."]}